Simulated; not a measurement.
{"formula": "V(SO4)2", "space_group": "P1", "property": "effective masses", "method": {"name": "r²SCAN+U without spin–orbit coupling or phonons, as the bare bands' conductivity masses, averaged over each edge's carriers at 300 K", "program": "The DFT code and BoltzTraP2 26.3.1"}, "notes": ["A carrier's mass is the harmonic mean over directions.", "The distance to the next band is the least at one k-point, among the states within 0.1 eV of the edge.", "A density-of-states mass is that of one band with both spins which would hold as many carriers.", "The moments are held in their order, which a real crystal may have lost at 300 K. Another order, even of nearly the same energy, can halve or double a heavy mass.", "Values are capped at 50 mₑ. A heavier mass is only rough, and the interpolation's noise can make it far too light.", "These masses can depend strongly on the U, and with the same U two codes differed by a quarter in one of our tests. Real carriers in such a crystal may hop as small polarons, which are left out.", "Coordinates of k are in the reciprocal axes of the conventional cell.", "The remaining notes are on the crystal's structure and ground state.", "r²SCAN+U can choose the wrong magnetic order, or give one to a crystal that really has none.", "A U can give moments to a compound with one d electron that really has none, as it does the metal SrVO₃, and VO₂, whose ions really pair.", "With a U, an order of the d orbitals can distort a crystal far more than it really does."], "caution": "Some of these results are doubtful; see the notes after them.", "structure": {"cell": {"a": 8.059, "b": 8.117, "c": 8.723, "alpha": 63.12, "beta": 62.57, "gamma": 60.45}, "sites": [["V", "1a", 0, 0, 0], ["V", "1a", 0.1971, 0.2179, 0.3953], ["V", "1a", 0.5061, 0.5152, 0.4827], ["S", "1a", 0.108, 0.8209, 0.6798], ["S", "1a", 0.3127, 0.6162, 0.186], ["S", "1a", 0.4012, 0.121, 0.686], ["S", "1a", 0.5992, 0.9053, 0.177], ["S", "1a", 0.8084, 0.4125, 0.6849], ["S", "1a", 0.8827, 0.3309, 0.1823], ["O", "1a", 0.0044, 0.3986, 0.5365], ["O", "1a", 0.0219, 0.3158, 0.2617], ["O", "1a", 0.0606, 0.0253, 0.5564], ["O", "1a", 0.0702, 0.8485, 0.8599], ["O", "1a", 0.1063, 0.7553, 0.1758], ["O", "1a", 0.2498, 0.0648, 0.858], ["O", "1a", 0.3196, 0.4112, 0.2318], ["O", "1a", 0.3213, 0.631, 0.3492], ["O", "1a", 0.3296, 0.7113, 0.6208], ["O", "1a", 0.3533, 0.108, 0.5409], ["O", "1a", 0.3553, 0.3364, 0.648], ["O", "1a", 0.3916, 0.0272, 0.2631], ["O", "1a", 0.4684, 0.6554, 0.0272], ["O", "1a", 0.6031, 0.0012, 0.6755], ["O", "1a", 0.6211, 0.9084, 0.0054], ["O", "1a", 0.6388, 0.699, 0.3101], ["O", "1a", 0.6802, 0.38, 0.6224], ["O", "1a", 0.6858, 0.339, 0.3286], ["O", "1a", 0.7121, 0.5986, 0.7162], ["O", "1a", 0.7426, 0.975, 0.1716], ["O", "1a", 0.8455, 0.2386, 0.8454], ["O", "1a", 0.8728, 0.49, 0.0226], ["O", "1a", 0.9626, 0.1341, 0.1516], ["O", "1a", 0.9904, 0.7234, 0.7039]], "relaxed_in": "r²SCAN+U (U = 1 eV on V)", "starting_structure": "a calculated one from the Materials Project"}, "values": {"electron_mass_mₑ": 16, "electron_masses_by_direction_mₑ": {"at 10° from [1−1−1]": 10, "at 15° from [01−1]": 16, "at 15° from a": 34}, "electron_density_of_states_mass_mₑ": 8.0, "effective_density_of_conduction_states_at_300_K_per_cm3": 5.7e+20, "conduction_bottom_at": "zone-boundary point k = (0.5, 0, 0.5)", "distance_to_the_next_conduction_band_of_its_spin_eV": 0.02, "distance_to_the_conduction_bottom_of_the_other_spin_eV": 0.93, "hole_mass_mₑ": 16, "hole_masses_by_direction_mₑ": {"along [1−10]": 6.8, "at 22° from [11−1]": 29, "at 8° from [111]": "over 50"}, "hole_density_of_states_mass_mₑ": 8.0, "effective_density_of_valence_states_at_300_K_per_cm3": 5.7e+20, "valence_top_at": "near k = (0.24, 0.24, −0.22)", "distance_to_the_next_valence_band_of_its_spin_eV": 0.05, "distance_to_the_valence_top_of_the_other_spin_eV": 0.55}, "ground_state": {"method": "r²SCAN+U", "program": "dft", "energy_above_hull_meV_per_atom": 27, "magnetic_order": "ferromagnetic"}, "notes_on_the_results": {"notes": ["Holes, whose edge lies at a point near k = (0.24, 0.24, −0.22): 6.85 mₑ along [1−10], 28.8 at 22° from [11−1] and 98 at 8° from [111], with a harmonic mean of 15.7. Their density-of-states mass, that of one band with both spins which would hold as many carriers as all their valleys do, is 8.04 mₑ. At the edge's own wavevector, the next band of its spin lies 0.12 eV lower. Among the states within 0.1 eV of the edge, that vertical distance falls to about 0.05 eV. The other spin's edge lies about 0.55 eV lower.", "HSE06 puts the valence top at zone-boundary point k = (0.5, 0.5, 0), so the holes' masses may differ from these.", "The gap of these bands, 0.97 eV, is well under HSE06's, 2.40, but HSE06 can overstate the gaps of such compounds, so either may be the nearer.", "The remaining notes are on the crystal's structure and ground state.", "The crystal's relaxation began in space group R3 with 33 atoms in the primitive cell, and didn't keep that symmetry.", "The crystal lies 27 meV per atom above another structure of this formula, one from the Materials Project in space group Pbca."], "on_the_method": {"known_error": "We have no test on magnets or on bands as narrow as its electrons' and holes', whose masses depend strongly on the functional and the U, and whose real carriers often hop as small polarons."}}, "run_times": {"this_property": ["r²SCAN+U single point with band energies, 5 runs (33 atoms, 144 k-points, spin-polarised): from 72 s (bands at 1 k-point) to 4.0 min (bands at 320 k-points) on 16 vCPUs (AMD EPYC), summing to 14 min.", "BoltzTraP2, band interpolation and Boltzmann transport (33 atoms, 8 bands, 325 irreducible k-points): 4 s on 4 vCPUs (AMD EPYC).", "Together these used 3.7 vCPU-hours."]}}